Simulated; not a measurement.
{"formula": "V2Cr4Ga3C3", "space_group": "C2/c", "property": "relaxed structure and formation energy", "method": {"name": "r²SCAN", "program": "dft", "known_error": "On magnetic metals in our tests, it missed measured formation enthalpies by 0.08 eV per atom and volumes by 2% on average. Its competing phases and elements may have used any of our builds. Put on one zero, their energies agreed within 0.13 meV per atom in nine of ten, but about one magnetic run in fifty ended in another state."}, "notes": ["A learned potential took the relaxation's first steps, and DFT finished it. No distortion of lower symmetry was looked for, except any that an order of spins or orbitals brings, so the crystal may be unstable against one.", "The hull is built from a list of measured and predicted phases of these elements, in the same method. Most of those were relaxed by a learned potential and then loosely by DFT, which in a few left the potential's cell as it was.", "In our tests the cohesive energies of 22 transition metals missed by 0.4 eV per atom on average, and a compound carries its elements' errors in proportion.", "The states at the Fermi level are averaged over about 0.1 eV.", "A label such as Cr1 counts that element's sites, in the structure's order.", "The formation energy is relative to bcc V, antiferromagnetic bcc Cr, α-Ga and graphite.", "Our list of phases has no other structure of this formula, so none was compared.", "r²SCAN puts the magnetic metals Cr, Fe and Co too low in energy beside many of their compounds, so one that has been made can seem unstable, most of all where that element is among its competing phases. In our tests, the formation energies of CoSb, Co₂P, Zr₂Co, HfCo₂, FeGe, FeSi and Cr₃Si lay about 0.1 to 0.2 eV per atom above measured ones, but those of Pt's alloys with Cr or Fe (CrPt₃, FePt, FePt₃ and Fe₃Pt) lay about as far below.", "A non-collinear magnetic order, of which none was calculated, may be lower.", "r²SCAN can give a metal moments that are too large, or that the real one lacks, and can choose the wrong order."], "caution": "Some of these results are doubtful; see the notes after them.", "structure": {"cell": {"a": 8.696, "b": 5.035, "c": 12.928, "beta": 103.06}, "sites": [["V", "8f", 0.055, 0.0859, 0.9117], ["Cr", "8f", 0.1108, 0.4152, 0.0851], ["Cr", "8f", 0.2202, 0.4131, 0.415], ["Ga", "4e", 0, 0.5696, 0.25], ["Ga", "8f", 0.1748, 0.0917, 0.2498], ["C", "4c", 0.25, 0.25, 0], ["C", "8f", 0.0825, 0.2473, 0.5]], "relaxed_in": "r²SCAN", "before_relaxation": {"source": "a calculated one from the Open Quantum Materials Database", "space_group": "C2/c", "cell": {"a": 8.706, "b": 5.027, "c": 12.894, "beta": 102.98}, "sites": [["V", "8f", 0.0537, 0.0833, 0.9107], ["Cr", "8f", 0.1108, 0.4168, 0.0826], ["Cr", "8f", 0.2225, 0.4166, 0.4174], ["Ga", "4e", 0, 0.5642, 0.25], ["Ga", "8f", 0.176, 0.0925, 0.2497], ["C", "4c", 0.25, 0.25, 0], ["C", "8f", 0.0834, 0.2502, 0.5]]}}, "values": {"formation_energy_eV_per_atom": -0.256, "energy_above_hull_meV_per_atom": 23, "cohesive_energy_eV_per_atom": 4.81, "band_gap_eV": 0.0, "states_at_fermi_level_per_eV_per_atom": 0.51, "unenhanced_sommerfeld_coefficient_mJ_per_K2_per_mol_of_atoms": 1.2, "density_g_per_cm3": 6.69, "volume_Å3_per_atom": 11.49, "magnetic_order": "antiferromagnetic", "kind_of_order_is_decided_in_this_method": true, "net_moment_μB_per_formula_unit": 0.0, "dimensions_of_bonding": 3, "is_polar": false, "nearest_neighbours_Å": {"Cr–C": 1.98, "V–C": 2.0, "Cr–Ga": 2.64}, "neighbours": {"V": "3 C (2 at 2.00 and 1 at 2.01 Å), 3 Ga (1 at 2.68, 1 at 2.69 and 1 at 2.70 Å), 8 Cr at 2.74 to 2.92 Å and 1 V at 2.80 Å", "Cr1 and Cr2": "3 C at 1.98 to 2.01 Å, 3 Ga at 2.64 to 2.66 Å, 5 Cr at 2.70 to 2.92 Å and 4 V at 2.74 to 2.92 Å", "Ga1 and Ga2": "4 Cr at 2.64 to 2.66 Å, 2 V at 2.68 to 2.70 Å and 6 Ga at 2.83 to 3.04 Å [anticuboctahedron]", "C1 and C2": "4 Cr at 1.98 to 2.01 Å and 2 V at 2.00 to 2.01 Å [CCr₄V₂ octahedron, angles 86 to 94°]"}, "lowest_mixture_of_other_formulas": [{"formula": "Cr2GaC", "space_group": "P6_3/mmc", "share_of_atoms": 0.444, "formation_energy_eV_per_atom": -0.105, "structure_is_from": "the Materials Project"}, {"formula": "V6C5", "space_group": "P3_112", "share_of_atoms": 0.306, "formation_energy_eV_per_atom": -0.662, "structure_is_from": "the Materials Project"}, {"formula": "CrGa", "space_group": "P4/mmm", "share_of_atoms": 0.204, "formation_energy_eV_per_atom": -0.126, "structure_is_by_analogy": true}, {"formula": "CrGa4", "space_group": "Im-3m", "share_of_atoms": 0.046, "formation_energy_eV_per_atom": -0.105, "structure_is_from": "the Materials Project"}], "energy_above_that_mixture_meV_per_atom": 23}, "notes_on_the_results": {"notes": ["Through its 3 C, V shares edges with 1 V and 2 Cr, and corners with 1 V (V–C–V 180°) and 8 Cr. Through its 3 C, each Cr shares edges with 1 V and 2 Cr, and corners with 4 V and 5 Cr (Cr–C–Cr 93 to 180°). That count leaves out Ga.", "Against the structure on which the magnetic orders were first compared, the lowest one's relaxation strains the crystal by up to 1.3% and shifts atoms by up to 0.04 Å."]}, "run_times": {"relaxation_and_ground_state": ["The learned potential PET-OMat, first guess at the structure, which DFT may not use (24 atoms): 10 s on 4 vCPUs (AMD EPYC).", "r²SCAN single point (24 atoms, 36 k-points, spin-polarised): 27 s on 4 vCPUs (Intel Xeon).", "r²SCAN single point, 64 runs: from 14 s (24 atoms, 120 k-points, light settings) to 5.4 min (24 atoms, 120 k-points, spin-polarised, light settings) on 16 vCPUs, summing to 91 min.", "r²SCAN relaxation, 7 runs: from 18 s (24 atoms, 160 k-points, 6 steps) to 3.5 min (24 atoms, 160 k-points, spin-polarised, 12 steps) on 16 vCPUs, summing to 13 min.", "r²SCAN single point (24 atoms, 120 k-points, spin-polarised, light settings): 67 s on 16 vCPUs (Intel Xeon).", "r²SCAN single point with band energies (48 atoms, 180 k-points, bands at 150 k-points, spin-polarised): 3.7 min on 16 vCPUs (Intel Xeon).", "Together these used 29 vCPU-hours."]}}